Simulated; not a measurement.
{"formula": "PuOs2", "space_group": "Fd-3m", "property": "optical response and colour of a metal", "method": {"name": "r²SCAN", "program": "our DFT code", "known_error": "In our tests on 21 metals, its reflectance near 633 nm missed the measured one by 4 percentage points in the median, but by 19 to 28 in copper, TiN and AuAl₂, and in an earlier test by 38 in VN."}, "notes": ["The spectrum is that of independent particles, without local fields or spin–orbit coupling. The free electrons' damping isn't calculated, but taken as 0.1 eV. The transitions between bands are smeared by 0.1 eV, and their lifetimes, which would smooth peaks and dips, are left out.", "A reflectance is a flat surface's at normal incidence, and the colour is that of its mirror reflection in daylight. They and ε are means over polarisations. The film is free-standing and has that mean ε, and the sunlight is AM1.5G. The sphere is far smaller than the wavelength, and a value for a range is a mean over photon energy.", "These are the figures of the magnetic order that is given, and can change much with that order. The plasma energy and colour can be far off if the moments are false. Correlation, which makes the electrons of a narrow f band heavier, is left out, so the real plasma energies are probably lower. r²SCAN misplaces the f levels of Pu, so the transitions from or to them are unreliable.", "The lowest plasmon is taken as the first energy at which ε₁ rises through zero with an ε₂ under 2, or under 5 if that zero is sharp. The strongest peak of energy loss can lie far higher. Over 8 eV ε₁ often grazes zero, so the plasmon can be many eV wide, and another zero could have counted. Its energy hasn't been tested against measurement.", "The remaining notes are on the crystal's structure and ground state.", "A real form can lie above another if it is made at high pressure or temperature. DFT can also misrank two forms, as r²SCAN puts rutile above anatase, and hcp Co above bcc.", "A partly filled 5f shell has several states in r²SCAN, and a calculation can end in one that is up to 0.1 eV per atom above the lowest, with another gap and another ranking of the magnetic orders. In our tests, r²SCAN's volumes for metals with moments on plutonium ran from 6% too small to 10% too large.", "The ground state's moments on plutonium are the spins alone, without the orbital moments that spin–orbit coupling brings. The real moments on plutonium, and their order, may be quite different, and in many such metals they vanish.", "DFT can miss strong correlation in the 5f bands of plutonium, so the real states at the Fermi level may be quite different.", "r²SCAN can give a metal moments that are too large, or that the real one lacks, and can choose the wrong order."], "caution": "The crystal's structure or ground state is in some doubt; see the notes after the results.", "structure": {"origin_choice": 2, "cell": {"a": 7.564}, "sites": [["Pu", "8a", 0.125, 0.125, 0.125], ["Os", "16d", 0.5, 0.5, 0.5]], "relaxed_in": "r²SCAN", "starting_structure": "a measured one from the Crystallography Open Database"}, "values": {"unscreened_plasma_energy_of_free_electrons_eV": 2.94, "lowest_plasmon_eV": 16.01, "interband_onset_eV": null, "reflectance_percent": {"450 nm": 60, "550 nm": 65, "633 nm": 71, "650 nm": 72}, "permittivity_at_633_nm": {"ε1": -15, "ε2": 37}, "interband_ε2": {"0.5 eV": 101, "0.75 eV": 84, "1 eV": 60, "1.25 eV": 50, "1.5 eV": 48, "2 eV": 34, "3 eV": 19, "5 eV": 11}, "plasmonic_quality_−ε1/ε2_at_633_nm": 0.41, "colour_CIELAB": {"L*": 85, "a*": 1, "b*": 5, "C*": 5}, "sunlight_absorbed_by_an_opaque_piece_percent": 34, "daylight_through_a_10_nm_film_percent": 13, "absorption_of_a_small_sphere_in_water_um2_per_um3": {"400 to 700 nm": 10, "700 to 1350 nm": 2.6}, "mean_interband_ε2_from_800_to_2500_nm": 66}, "ground_state": {"method": "r²SCAN", "program": "our DFT code", "energy_above_hull_meV_per_atom": 44, "magnetic_order": "ferrimagnetic"}, "repeats": [{"of": "a metal's optical spectrum", "report": ["Where the record gives no value, any figure that this repeat has for it isn't a value either.", "Optical spectrum by independent particles, in VASP with r²SCAN, on the structure that r²SCAN relaxed in our DFT code, without local fields or spin–orbit coupling. It takes from our DFT code what the highest bands add to ε₁. The free electrons' damping isn't calculated, but taken as 0.1 eV. VASP smears the transitions by 0.21 eV, against 0.1 in our DFT code, so more of the lowest ones' absorption can show at 0.5 eV.", "The free electrons' plasma energy is 2.87 eV. The mean ε₁ first rises through zero at 0.21 eV, but with an ε₂ of 220 that is too damped to count as a plasmon. The lowest zero that is sharp, or has little loss, is the plasmon at 16.02 eV.", "The transitions between bands give a mean ε₂ of 104 at 0.5 eV, 62 at 1 eV, 38 at 2 eV, 20 at 3 eV and 10 at 5 eV. It is already over 1 at 0.3 eV, the lowest energy that is looked at, so no onset is given. A clear window, in which it stays under 1 just above the plasmon, is looked for only where the plasmon lies under 5 eV.", "At 633 nm (1.96 eV) the mean ε is −11 + 40i, so that −ε₁/ε₂ is 0.27, and a flat surface reflects 69%, as a mean over polarisations.", "It reflects 60% at 450 nm, 65% at 550 nm and 69% at 650 nm. In daylight that is a lightness L* of 85, with a* = 0 (red is positive and green negative) and b* = 5 (yellow is positive and blue negative), for a chroma of 5.", "An opaque piece absorbs 34% of sunlight (AM1.5G), and a free film 10 nm thick would pass 13% of daylight.", "A sphere of it in water, far smaller than the wavelength, has a cross-section for absorption, in μm² for each μm³, of 10 from 400 to 700 nm and 2.7 from 700 to 1350 nm, as means over photon energy. It has no strong, clear peak between 0.5 and 5 eV, but rises to 52 by 5 eV. The sphere's plasmon needs ε₁ near −3.5 and a small ε₂.", "From 800 to 2500 nm the transitions between bands give a mean ε₂ of 66. Within that range their ε₂ is 104 at 0.5 eV, 81 at 0.75 eV, 62 at 1 eV, 50 at 1.25 eV and 49 at 1.5 eV.", "These values are from the mean of the spectra on several k-meshes, whose plasma energies are 2.9, 2.9 and 2.9 eV."]}], "notes_on_the_results": {"notes": ["The mean ε₁ first rises through zero at 0.31 eV, but with an ε₂ of 152 that is too damped to count as a plasmon. The lowest zero that is sharp, or has little loss, is the plasmon at 16.01 eV.", "The mean ε₂ of the transitions between bands is already over 1 at 0.3 eV, the lowest energy that is looked at, so no onset is given. A clear window, in which it stays under 1 just above the plasmon, is looked for only where the plasmon lies under 5 eV.", "The absorption of a small sphere of it in water has no strong, clear peak between 0.5 and 5 eV, but rises to 50 μm² per μm³ by 5 eV. The sphere's plasmon needs ε₁ near −3.5 and a small ε₂.", "The remaining notes are on the crystal's structure and ground state.", "The crystal lies 44 meV per atom above another structure of this formula, in space group P6_3/mmc.", "Spin–orbit coupling takes the ground state's density of states at the Fermi level from 1.88 to 1.48 per eV per atom. So large a change may come from a sharp peak, and is then unreliable."]}, "run_times": {"this_property": ["Our DFT code, r²SCAN single point with independent-particle optics (6 atoms, 9×9×9 k-mesh, 77 empty bands, k·p interpolation between the k-points, spin-polarised): 6.1 min on 4 vCPUs (AMD EPYC)."]}}